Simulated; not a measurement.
{"formula": "Si3N4", "space_group": "P6_3/m", "property": "a dopant's or impurity's charge states, levels and formation energy", "of": {"defect": "Sr on Si's site"}, "series": ["Guests on Si's site in Si3N4 (P6_3/m)", "Sr on Si's site in different crystals"], "results": {"r²SCAN": {"method": {"name": "r²SCAN supercell at one k-point, searched from several starting structures in PBEsol, corrected for its size, and set against HSE06's band edges, with the energies of the states that are stable or nearly so from a larger supercell of 168 atoms", "program": "VASP 6.6.1 for the supercells and the alignment of the band edges, and our DFT code for the host's permittivities, gap in HSE06 and competing phases, with our own scripts for the search, the relaxations and the size correction", "known_error": "As it's run here, against 16 measured levels of s and p elements on a site (12 in Si or Ge), this method was 0.09 eV off on average, or 7% of the gap (34% at worst), where guessing mid-gap is 31% off. That passed our mark. It gave no value for 2 more. The tests of the method as it's run here weren't blind: the calculation, and our rules for which values count, were refined after results on those cases had been seen, though nothing was fitted to them. Localised holes have come out as much as 0.8 eV too deep, which for Zn in Ga₂O₃ was 108% of the measured depth. Formation energies were checked only for 8 interstitial 3d metals in Si, and were 0.43 eV (16%) from measured ones on average, and mostly too low.", "formation_energies": "They are VASP's, all lowered by 0.04 eV, which is our DFT code's difference from it on single points at a charge of −2, each with its own elements. That is because VASP's PAW files here are lighter."}, "values": {"host_band_gap_in_HSE06_eV": 5.77, "stable_charges": null, "transition_levels": [{"charges": "0/-1", "above_valence_band_eV": null, "below_conduction_band_eV": null}, {"charges": "-1/-2", "rests_on": "the carrier's orbital in the distorted cell without it, which avoids self-interaction", "above_valence_band_eV": 2.63, "below_conduction_band_eV": 3.14, "kind": "hole localised at the defect"}], "formation_energy_with_fermi_level_at_valence_band_top_eV": {"0": null, "-1": 8.35, "-2": 10.98}, "formation_energy_with_fermi_level_in_mid_gap_eV": 5.21, "growth_for_these_energies": {"favours_the_defect": "most", "chemical_potentials_from_elements_at_0_K_eV": {"Sr": -2.23, "Si": -1.6}, "in_equilibrium_with": ["N₂ gas at 1000 K and 1 bar", "solid Sr₂Si₅N₈ from the Materials Project"]}, "unpaired_electrons": {"-1": 1, "-2": 0}, "capture_of_a_carrier": {"charge_before": -1, "captures": "electron", "zero_phonon_line_eV": 3.14, "relaxation_energy_eV": 0.85, "mean_phonon_energy_meV": 100, "huang_rhys_factor": 8.5, "classical_barrier_to_nonradiative_capture_eV": 1.56, "emission_peak_if_radiative_eV": 2.3, "emission_width_at_300_K_eV": 0.7}}, "bader_charges": {"method": "Bader's partition of r²SCAN's density in our DFT code, on VASP's structures and spins, in units of e. They are usually much smaller than formal charges.", "by_the_cell's_charge": {"+4": {"guest": 1.52, "atom_that_it_replaces": 3.22, "nearest_neighbours": [{"element": "Si", "count": 2, "mean_charge": 3.21, "in_the_perfect_crystal": 3.22}, {"element": "N", "count": 10, "mean_charge": -1.91, "in_the_perfect_crystal": -2.41}]}, "+3": {"guest": 1.51, "atom_that_it_replaces": 3.22, "nearest_neighbours": [{"element": "Si", "count": 2, "mean_charge": 3.21, "in_the_perfect_crystal": 3.22}, {"element": "N", "count": 10, "mean_charge": -1.98, "in_the_perfect_crystal": -2.41}]}, "−2": {"guest": 1.48, "atom_that_it_replaces": 3.22, "nearest_neighbours": [{"element": "N", "count": 5, "mean_charge": -2.36, "in_the_perfect_crystal": -2.41}]}}}, "second_code": {"method": "Our DFT code repeated the stable states in r²SCAN as single points on VASP's structures and spins, with its own PAW files and its own energies of the elements. It then searched each for a lower electronic state, with the spin free and the atoms held. The structures, the band edges, any change in a larger supercell and any hydrogen-like estimate are taken from the first calculation, so those aren't checked. For a localised carrier only the closed shell at its structure was repeated, since its energy is taken from that.", "levels_above_valence_band": {"(−1/−2)": {"VASP_eV": 2.63, "dft_eV": 2.6, "difference_as_percent_of_the_gap": -0.5}}, "formation_energy_from_the_elements_in_mid_gap": {"VASP_eV": 4.63, "dft_eV": 4.58, "difference_as_percent": -0.9}, "search_by_charge": {"+4": "It found no state more than 0.05 eV lower.", "+3": "It found no state more than 0.05 eV lower.", "−2": "It found no state more than 0.05 eV lower."}}}, "HSE06": {"method": {"name": "HSE06 supercell at one k-point, with the atoms relaxed from where r²SCAN left them after a search in PBEsol, and from its own state with a further hole, and corrected for its size, with r²SCAN's changes of energy in a larger supercell of 168 atoms", "program": "Our DFT code, after the semilocal runs in VASP 6.6.1, with our own scripts for the search, the relaxations and the size correction", "known_error": "As it's run here, against 18 measured levels of s and p elements on a site (13 in Si or Ge), this method was 0.08 eV off on average, or 9% of the gap (36% at worst), and mostly too high, where guessing mid-gap is 32% off. That passed our mark. The tests of the method as it's run here weren't blind: the calculation, and our rules for which values count, were refined after results on those cases had been seen, though nothing was fitted to them. It usually binds a localised hole less deeply than the study in r²SCAN does."}, "values": {"host_band_gap_eV": 5.77, "stable_charges": null, "transition_levels": [{"charges": "+4/+3", "above_valence_band_eV": 0.17, "below_conduction_band_eV": 5.59}, {"charges": "+3/0", "above_valence_band_eV": null, "below_conduction_band_eV": null}, {"charges": "0/-1", "above_valence_band_eV": 1.09, "below_conduction_band_eV": 4.68}, {"charges": "-1/-2", "above_valence_band_eV": 2.24, "below_conduction_band_eV": 3.53}], "capture_of_a_carrier": {"charge_before": -1, "captures": "electron", "zero_phonon_line_eV": 3.53, "relaxation_energy_eV": 0.95, "mean_phonon_energy_meV": 99, "huang_rhys_factor": 9.7, "classical_barrier_to_nonradiative_capture_eV": 1.74, "emission_peak_if_radiative_eV": 2.58, "emission_width_at_300_K_eV": 0.74}}}, "DD-RSH-CAM": {"method": {"name": "DD-RSH-CAM supercell at one k-point, with the atoms relaxed from where r²SCAN left them after a search in PBEsol, and from its own state with a further hole, and corrected for its size, with r²SCAN's changes of energy in a larger supercell of 168 atoms", "program": "Our DFT code, after the semilocal runs in VASP 6.6.1, with our own scripts for the search, the relaxations and the size correction", "known_error": "As it's run here, against 16 measured levels of s and p elements on a site (13 in Si or Ge), this method was 0.10 eV off on average, or 10% of the gap (42% at worst), and mostly too high, where guessing mid-gap is 31% off. That passed our mark. It gave no value for 2 more. The tests of the method as it's run here weren't blind: the calculation, and our rules for which values count, were refined after results on those cases had been seen, though nothing was fitted to them. Localised holes have come out over 1 eV too deep, which for Li in MgO is over 150% of the measured depth."}, "values": {"host_band_gap_eV": 6.87, "stable_charges": null, "transition_levels": [{"charges": "+4/+3", "above_valence_band_eV": 0.68, "below_conduction_band_eV": 6.19}, {"charges": "+3/0", "above_valence_band_eV": null, "below_conduction_band_eV": null}, {"charges": "0/-1", "above_valence_band_eV": 1.86, "below_conduction_band_eV": 5.01}, {"charges": "-1/-2", "above_valence_band_eV": 3.04, "below_conduction_band_eV": 3.84}], "capture_of_a_carrier": {"charge_before": -1, "captures": "electron", "zero_phonon_line_eV": 3.84, "relaxation_energy_eV": 0.98, "mean_phonon_energy_meV": 100, "huang_rhys_factor": 9.8, "classical_barrier_to_nonradiative_capture_eV": 2.06, "emission_peak_if_radiative_eV": 2.85, "emission_width_at_300_K_eV": 0.76}}}}, "agreement": "This defect has no settled list of stable charges in r²SCAN, HSE06 or DD-RSH-CAM, so the functionals aren't compared on those, or on whether it has donor or acceptor levels. Of the levels that can be compared, (0/−1) differs most: HSE06 and DD-RSH-CAM put it 19% and 27% of the way up their gaps, and differ by 8% of the gap. Levels that aren't settled in r²SCAN, HSE06 and DD-RSH-CAM are left out of this comparison, and may differ more. These results aren't independent: the hybrids start from r²SCAN's structures and spins, from each other's, or from their own with a further hole, and try no other charge, and r²SCAN takes HSE06's band edges.", "formation_energy_from_the_elements_in_mid_gap": {"about": "The guest comes from its element at 0 K, and any atom that it replaces returns to its own, so no compound limits their chemical potentials. The Fermi level is in the middle of HSE06's gap, and each method has its own lowest charge there. The elements have r²SCAN's structures and magnetic orders in each method, but for weak moments and moves worth under 0.05 eV, and any change that r²SCAN found in a larger supercell is added in each, unless the notes on HSE06 say otherwise. Unless it's noted otherwise, the r²SCAN and rev-vdW-DF2 values are VASP's, shifted by our DFT code's difference from it on single points in r²SCAN. The HSE06 value comes from the same code and supercells as its levels, with no dispersion forces. The rev-vdW-DF2 value comes from single points in VASP on r²SCAN's structures and spins, at each charge within 0.5 eV of the lowest in r²SCAN. HSE06's and rev-vdW-DF2's formation energies haven't been checked against measurements.", "r²SCAN": {"program": "VASP, shifted towards our DFT code", "charge": -2, "energy_eV": 4.58}, "HSE06": {"no_value": "It isn't settled in this method."}, "rev-vdW-DF2": {"program": "VASP, shifted towards our DFT code", "charge": -2, "energy_eV": 4.13}, "agreement": {"on_the_sign": "they agree", "spread_eV": 0.45, "spread_as_percent_of_the_mean_size": 10}}, "explaining_quantities": {"about": "These are for the first supercell, and the charges that came out stable, except those whose energy is only an estimate. Each functional relaxes from the last one's structure, and stops once it's predicted to gain under 8 meV more (16 in r²SCAN, after its first step), so distances may be a few hundredths of an Å off its own minimum, or still the last one's. One k-point can split bonds that should be equal, by as much as 6% for a soft centre in a narrow gap, and so a splitting of that size doesn't show a real distortion. A guest's move off its site may be false too. Orbitals are Kohn–Sham ones at the supercell's one k-point, which misses the band edges, and count from that functional's own valence-band top with no correction for the cell's charge, so they aren't transition levels. The nearest atoms needn't all be bonded.", "host_band_edges_on_r²SCAN's_structure_with_the_mean_potentials_aligned": {"r²SCAN": {"valence_band_top_eV": 0.0, "conduction_band_bottom_eV": 4.98}, "HSE06": {"valence_band_top_eV": -0.69, "conduction_band_bottom_eV": 5.08}}, "host_static_permittivity_in_r²SCAN_principal_values": [7.8, 7.8, 7.8], "r²SCAN": {"moments_and_shares": "within VASP's atomic spheres", "nearest_atoms_of_the_replaced_atom_Å": {"N": [1.73, 1.73, 1.74, 1.74]}, "by_charge": {"+4": {"is_settled": false, "nearest_atoms_Å": {"N": [2.41, 2.54, 2.54, 2.64, 2.65, 2.71, 2.79, 2.79, 2.86, 2.87], "Si": [2.84, 2.93]}, "guest_off_its_site_Å": 2.56, "largest_move_of_a_host_atom_Å": 1.79, "the_cell's_moment_μB": 0, "highest_filled_orbital": {"eV": -0.34, "percent_on_the_guest": 2}, "lowest_empty_orbital": {"eV": 1.45, "percent_on_the_guest": 2}}, "+3": {"is_settled": false, "nearest_atoms_Å": {"N": [2.41, 2.53, 2.59, 2.59, 2.59, 2.82, 2.82, 2.83, 2.9, 2.9], "Si": [2.88, 2.91]}, "guest_off_its_site_Å": 2.49, "largest_move_of_a_host_atom_Å": 1.71, "the_cell's_moment_μB": 1, "moment_on_the_guest_μB": 0.01, "highest_filled_orbital": {"eV": 0.63, "percent_on_the_guest": 2}, "lowest_empty_orbital": {"eV": 2.89, "percent_on_the_guest": 3}}, "-1": {"is_settled": false, "nearest_atoms_Å": {"N": [2.35, 2.47, 2.47, 2.5, 2.77, 2.88, 2.92]}, "guest_off_its_site_Å": 2.26, "largest_move_of_a_host_atom_Å": 0.28, "percent_of_the_trapped_carrier_on_the_guest": 0}, "-2": {"is_settled": false, "nearest_atoms_Å": {"N": [2.36, 2.46, 2.48, 2.5, 2.79, 2.88, 2.92]}, "guest_off_its_site_Å": 2.25, "largest_move_of_a_host_atom_Å": 0.28, "the_cell's_moment_μB": 0, "highest_filled_orbital": {"eV": 1.02, "percent_on_the_guest": 0}, "lowest_empty_orbital": {"eV": 5.28, "percent_on_the_guest": 15}}}}, "HSE06": {"moments_and_shares": "Hirshfeld's and Voronoi's, in our DFT code", "nearest_atoms_of_the_replaced_atom_Å": {"N": [1.73, 1.73, 1.74, 1.74]}, "by_charge": {"+4": {"is_settled": false, "nearest_atoms_Å": {"N": [2.4, 2.53, 2.54, 2.65, 2.66, 2.72, 2.79, 2.8, 2.86, 2.86], "Si": [2.85, 2.91]}, "guest_off_its_site_Å": 2.57, "largest_move_of_a_host_atom_Å": 1.83, "the_cell's_moment_μB": 0, "highest_filled_orbital": {"eV": -0.27, "percent_on_the_guest": 2}, "lowest_empty_orbital": {"eV": 2.73, "percent_on_the_guest": 3}}, "+3": {"is_settled": false, "nearest_atoms_Å": {"N": [2.39, 2.54, 2.58, 2.58, 2.59, 2.8, 2.81, 2.82, 2.91, 2.91], "Si": [2.87, 2.93]}, "guest_off_its_site_Å": 2.49, "largest_move_of_a_host_atom_Å": 1.72, "the_cell's_moment_μB": 1, "moment_on_the_guest_μB": 0.02, "highest_filled_orbital": {"eV": 0.63, "percent_on_the_guest": 2}, "lowest_empty_orbital": {"eV": 3.9, "percent_on_the_guest": 3}}, "0": {"is_settled": false, "nearest_atoms_Å": {"N": [2.34, 2.47, 2.51, 2.55, 2.72, 2.84, 2.88]}, "guest_off_its_site_Å": 2.32, "largest_move_of_a_host_atom_Å": 0.3, "the_cell's_moment_μB": 2, "moment_on_the_guest_μB": 0.01, "highest_filled_orbital": {"eV": 0.14, "percent_on_the_guest": 1}, "lowest_empty_orbital": {"eV": 1.68, "percent_on_the_guest": 1}}, "-1": {"is_settled": false, "nearest_atoms_Å": {"N": [2.33, 2.46, 2.47, 2.51, 2.78, 2.87]}, "guest_off_its_site_Å": 2.25, "largest_move_of_a_host_atom_Å": 0.28, "the_cell's_moment_μB": 1, "moment_on_the_guest_μB": 0.0, "highest_filled_orbital": {"eV": 0.33, "percent_on_the_guest": 0}, "lowest_empty_orbital": {"eV": 2.44, "percent_on_the_guest": 0}}, "-2": {"is_settled": false, "nearest_atoms_Å": {"N": [2.34, 2.46, 2.46, 2.5, 2.79, 2.88, 2.92]}, "guest_off_its_site_Å": 2.24, "largest_move_of_a_host_atom_Å": 0.28, "the_cell's_moment_μB": 0, "highest_filled_orbital": {"eV": 0.97, "percent_on_the_guest": 0}, "lowest_empty_orbital": {"eV": 6.1, "percent_on_the_guest": 5}}}}, "DD-RSH-CAM": {"moments_and_shares": "Hirshfeld's and Voronoi's, in our DFT code", "nearest_atoms_of_the_replaced_atom_Å": {"N": [1.73, 1.74, 1.74, 1.74]}, "by_charge": {"+4": {"is_settled": false, "nearest_atoms_Å": {"N": [2.4, 2.53, 2.54, 2.65, 2.66, 2.71, 2.8, 2.8, 2.86, 2.86], "Si": [2.85, 2.9]}, "guest_off_its_site_Å": 2.57, "largest_move_of_a_host_atom_Å": 1.85, "the_cell's_moment_μB": 0, "highest_filled_orbital": {"eV": -0.25, "percent_on_the_guest": 2}, "lowest_empty_orbital": {"eV": 3.99, "percent_on_the_guest": 3}}, "+3": {"is_settled": false, "nearest_atoms_Å": {"N": [2.38, 2.53, 2.57, 2.57, 2.58, 2.8, 2.81, 2.83, 2.91, 2.91], "Si": [2.87, 2.92]}, "guest_off_its_site_Å": 2.49, "largest_move_of_a_host_atom_Å": 1.75, "the_cell's_moment_μB": 1, "moment_on_the_guest_μB": 0.01, "highest_filled_orbital": {"eV": 0.39, "percent_on_the_guest": 2}, "lowest_empty_orbital": {"eV": 5.35, "percent_on_the_guest": 4}}, "0": {"is_settled": false, "nearest_atoms_Å": {"N": [2.33, 2.47, 2.51, 2.57, 2.71, 2.83]}, "guest_off_its_site_Å": 2.31, "largest_move_of_a_host_atom_Å": 0.34, "the_cell's_moment_μB": 2, "moment_on_the_guest_μB": 0.01, "highest_filled_orbital": {"eV": 0.13, "percent_on_the_guest": 1}, "lowest_empty_orbital": {"eV": 3.21, "percent_on_the_guest": 1}}, "-1": {"is_settled": false, "nearest_atoms_Å": {"N": [2.33, 2.46, 2.47, 2.5, 2.79, 2.89]}, "guest_off_its_site_Å": 2.23, "largest_move_of_a_host_atom_Å": 0.29, "the_cell's_moment_μB": 1, "moment_on_the_guest_μB": 0.0, "highest_filled_orbital": {"eV": 0.3, "percent_on_the_guest": 0}, "lowest_empty_orbital": {"eV": 3.9, "percent_on_the_guest": 0}}, "-2": {"is_settled": false, "nearest_atoms_Å": {"N": [2.33, 2.46, 2.46, 2.48, 2.8, 2.89]}, "guest_off_its_site_Å": 2.23, "largest_move_of_a_host_atom_Å": 0.29, "the_cell's_moment_μB": 0, "highest_filled_orbital": {"eV": 1.0, "percent_on_the_guest": 0}, "lowest_empty_orbital": {"eV": 7.21, "percent_on_the_guest": 5}}}}}, "structure": {"host": {"relaxed_in": "r²SCAN", "relaxed_by": "our DFT code", "cell": {"a": 7.606, "c": 2.906}, "sites": [["Si", "6h", 0.1754, 0.406, 0.25], ["N", "2c", "1/3", "2/3", 0.25], ["N", "6h", 0.3303, 0.2991, 0.25]], "starting_structure": "a measured one from the Crystallography Open Database"}, "defect_in_r²SCAN": {"supercell_vectors_Å": [[3.803, -6.587, 5.812], [-7.606, 0.0, 5.812], [-3.803, -6.587, -5.812]], "the_16_nearest_atoms_from_the_guest_by_charge_Å": {"+4, not settled": [["N", 1.51, 1.88, 0.0], ["N", 1.04, -2.32, 0.01], ["N", -2.54, 0.0, 0.0], ["N", -1.15, 2.06, -1.19], ["N", -1.15, 2.07, 1.19], ["N", -0.71, 2.61, 0.0], ["N", 2.37, -0.35, -1.43], ["N", 2.35, -0.35, 1.46], ["Si", 2.51, -1.32, 0.01], ["N", -1.37, -2.08, 1.41], ["N", -1.37, -2.07, -1.44], ["Si", -2.33, -1.77, -0.01], ["Si", 2.27, 1.42, -1.41], ["Si", 2.28, 1.43, 1.41], ["Si", -2.63, 0.99, -1.41], ["Si", -2.63, 0.98, 1.42]], "+3, not settled": [["N", 1.58, 1.82, 0.01], ["N", -2.53, -0.04, 0.01], ["N", -1.11, 1.98, -1.24], ["N", -1.1, 1.98, 1.25], ["N", 1.05, -2.37, 0.01], ["N", 2.4, -0.4, -1.42], ["N", -0.82, 2.7, 0.0], ["N", 2.39, -0.42, 1.46], ["Si", 2.53, -1.38, 0.02], ["N", -1.36, -2.14, 1.41], ["N", -1.35, -2.12, -1.44], ["Si", -2.3, -1.79, -0.01], ["Si", 2.32, 1.37, -1.4], ["Si", 2.32, 1.37, 1.41], ["Si", -2.57, 0.96, -1.41], ["Si", -2.57, 0.96, 1.43]], "-1, not settled": [["N", 1.69, 1.63, 0.03], ["N", -1.04, 1.57, 1.6], ["N", -1.07, 1.61, -1.54], ["N", -2.49, -0.24, 0.02], ["N", 1.07, -2.56, 0.03], ["N", 2.43, -0.61, -1.41], ["N", 2.44, -0.62, 1.48], ["Si", -2.46, 0.74, -1.48], ["Si", -2.46, 0.75, 1.52], ["Si", -2.25, -1.97, 0.02], ["Si", 2.37, 1.18, -1.4], ["Si", 2.55, -1.58, 0.03], ["Si", 2.37, 1.17, 1.46], ["N", -1.32, -2.34, -1.42], ["N", -1.32, -2.34, 1.45], ["Si", 0.26, -3.11, -1.43]], "-2, not settled": [["N", 1.71, 1.63, 0.02], ["N", -1.02, 1.55, 1.62], ["N", -1.06, 1.59, -1.57], ["N", -2.49, -0.24, 0.01], ["N", 1.08, -2.57, 0.02], ["N", 2.44, -0.62, -1.42], ["N", 2.44, -0.62, 1.47], ["Si", -2.46, 0.74, -1.5], ["Si", -2.45, 0.74, 1.52], ["Si", -2.24, -1.97, 0.01], ["Si", 2.38, 1.18, -1.41], ["Si", 2.56, -1.59, 0.03], ["Si", 2.38, 1.17, 1.46], ["N", -1.3, -2.33, -1.42], ["N", -1.31, -2.34, 1.45], ["Si", 0.27, -3.11, -1.43]]}}}, "notes": {"on all the methods": ["Charges from +4 to −2 were calculated, in a supercell of 84 atoms whose images lie 9.6 Å apart. There, at one mean-value k-point, away from Γ, VASP relaxed 119 defect structures with PBEsol, and then, with r²SCAN, the best at each charge that the defect held. A relaxation stops, often at its first step in the second functional, once it is predicted to gain under 4 meV more in the first or 8 meV in the second (16 after its first step), and that gain is counted. One that runs out of steps may have up to 50 meV left. The size correction (after Kumagai and Oba) uses a static permittivity of 7.7 to 7.8 by axis. Of the structures in PBEsol, 72 began from random distortions, at charges of +4, +3, +1, 0, −1 and −2, and twelve of these came to no usable end. Where PBEsol left other forms near the best there, the lowest few were relaxed in r²SCAN too. Last, one in PBEsol began from the best structure of a nearby charge. That stage found no clearly lower state that is counted.", "This Sr has no valence electron left to give once the defect's charge is −2, so at +4 the further holes are on the host's atoms.", "Only the nearest neighbours are listed, so longer bonds may be left out.", "Every value leaves out spin–orbit coupling, which in r²SCAN hardly changes the host's gap.", "The host was relaxed with its symmetry kept. On a coarser k-mesh that both codes took, VASP's gap with the supercell's PAW files differs from our DFT code's in HSE06 by −0.003 eV (−0.1%), and in DD-RSH-CAM by +0.005 eV (+0.1%).", "DD-RSH-CAM's share of exact exchange comes from the electronic permittivity in r²SCAN, and wasn't made self-consistent. Fitted to the screening in the random-phase approximation on r²SCAN's bands, its inverse range is 1.46 Å⁻¹.", "The search can still miss a lower structure. In 91 settled defects of a random sample, twelve further random starting structures at each charge that they held lowered the least energy at some Fermi level by over 0.1 eV in 11, in r²SCAN's first supercell. The median of those falls was 0.4 eV (17% of the gap), and the largest 1.9 eV. Counting unstable charges too, 27 of 424 states fell by over 0.1 eV. This record's values include no such further random structures.", "To scale any error here, 0.1 eV is 1.7% of this crystal's gap in HSE06. The tests and other runs of ours that the methods' notes cite mostly used earlier builds of the programs."], "on r²SCAN": ["Aligned by the mean electrostatic potential, HSE06's valence-band top lies 0.69 eV below r²SCAN's, and its conduction-band bottom 0.10 eV above r²SCAN's, whose gap is 4.98 eV with the supercell's settings. Unless it is said below, a deep level stays put while those edges move, so its depth changes by that edge's shift.", "With r²SCAN, VASP also relaxed the states that are stable or nearly so in a larger supercell, of 168 atoms whose images lie 13.2 Å apart, and corrected them likewise. That changed their energies by +0.41 eV at +4, +0.32 eV at +3, +0.26 eV at +2, +0.03 eV at −1, +0.03 eV at −1 with the hole trapped, +0.01 eV at −1 with the hole trapped in another way and 0.00 eV at −2. The results include those changes, while the structures and the relaxation that follows a capture are the first cell's. Any other charge takes the change of the nearest one that was repeated without a trapped carrier. Counting from the valence-band top, the first cell alone gave (+4/+3) at 0.28 eV; (+3/−1) unsettled at 0.56 eV; (−1/−2) at 2.65 eV. Not all of that is settled.", "At the level (−1/−2) the hole is localised on a single N (one with 2 Si neighbours). Its energy is taken from the orbital that it empties, in the distorted cell with that orbital filled, since r²SCAN would spread it out, and moves with the valence-band top from r²SCAN to HSE06.", "At a charge of −2, it has 5 N at 2.36 to 2.79 Å, where Si had 4 N at 1.73 Å (of which 1 N is now 4.07 Å away), and lies 2.3 Å off the site. At a charge of +3, with one unpaired electron and 74% of the atoms' spin on one N, it has 10 N at 2.41 to 2.90 Å and 2 Si at 2.88 to 2.91 Å, where Si had 4 N at 1.73 Å, and lies 2.5 Å off the site, and one N atom has moved 1.7 Å towards the defect's site, and two N have formed a bond of 1.47 Å. At a charge of +4, it has 10 N at 2.41 to 2.87 Å and 2 Si at 2.84 to 2.93 Å, where Si had 4 N at 1.73 Å, and lies 2.6 Å off the site, and one N atom has moved 1.8 Å towards the defect's site, and two N have formed a bond of 1.38 Å. At a charge of −1 the defect has the localised hole. 71% of its orbital is on one N, with 12% in all on two more N nearby. The first N's 2 bonds to Si, of 1.61 Å, lengthen by 0.08 Å.", "At a charge of −1 the defect can capture an electron from the conduction-band bottom, which frees 3.14 eV. The atoms then move, by 0.9 amu^½ Å in mass-weighted distance, and give 0.85 eV to phonons, so the emission peaks at 2.30 eV. Of that relaxation, 0.24 eV is the correction for the cell's size, mostly for the ions' polarisation beyond it. The motion and its forces are only those within the cell. By the forces that set off that motion, the phonons' mean energy is 100 meV, and so the Huang–Rhys factor is 8.5. That makes the band 0.68 eV wide at half its height in the cold, and 0.70 eV at 300 K. The two states' parabolas cross 1.6 eV up, which is the classical barrier to capture without light. Any error in HSE06's gap passes into these energies. Stiff modes rule the phonons' mean energy, so the Huang–Rhys factor is a lower bound. The electron is taken from its band's edge, though by this method it first traps itself in this crystal, by perhaps 0.28 eV, which would lower the zero-phonon line by as much. In our tests of an earlier version of this method in GaN, emission peaks were 0.15 to 0.9 eV too low, or 4 to 26% of its gap.", "At a charge of +4 at least one starting structure didn't settle, or moved atoms too far out for this cell, and is left out.", "These further numbers aren't settled. States at a charge of +1 and 0 aren't counted, since this method can't put a further, loosely held hole on the same footing as the trapped first one. If they are counted, then by r²SCAN's own states, at +4, +3, +2, +1, 0, −1 and −2, without the trapped one, (+2/+1) lies 1.34 eV inside the valence band, (+3/+1) lies 0.22 eV above the valence-band top, (+1/0) lies 0.54 eV above the valence-band top and (0/−1) lies 1.23 eV above the valence-band top.", "The closed shell at a charge of +2 came out unstable beside a stable open one, from whose structure it may not have been started. So a lower form or spin of it may have been missed, and its energy and levels aren't settled. By this method a hole also traps itself in the perfect crystal, by 0.16 eV, so no more than the rest of its depth binds it to the defect. Whether a charge more positive than 0 is stable isn't known, since that turns on an energy that this method can't give.", "These numbers aren't settled, and are only for information. The charges that came out stable are +4, +3, −1 and −2. With the Fermi level at the valence-band top, the formation energy came out at 6.21 eV at a charge of +4, 6.40 eV at +3, 8.18 eV at +2 and 8.11 eV or less at 0. A bound isn't a run's energy, but that of the next charge with a weakly bound carrier added. Counted from the valence-band top, the runs put the level (+4/+3) at 0.19 eV and the level (+3/−1) at 0.49 eV.", "N₂ is taken as no richer than at 1000 K and 1 bar, and all else is at 0 K. With the Fermi level less than 0.28 eV below the conduction-band bottom its energy is below zero, so it would form until it had pushed the Fermi level back.", "The supercell's shape and volume were held, and the strain around this Sr reaches its images, so the formation energies may be too high or too low.", "HSE06 often makes so wide a gap too narrow, by a few tenths of an eV or, in the widest, by over 2 eV, so levels may lie further from one edge or both than is given, and one just inside the true gap may be missed. The edges' error also passes into the formation energies of charged states, and of those with a shallow or localised carrier.", "The chemical potentials rest on energies at 0 K in r²SCAN, by our DFT code, of the elements, the host and any competing phases, each relaxed within its symmetry and searched for lower magnetic states in small cells. Those phases were picked from lists of known and predicted crystals by earlier calculations and learned potentials' estimates, so one may have been missed. Unmeasured cells that seem to be only the host with a little of the guest weren't counted.", "At a charge of −2, +3 and +4 it has moved so far that it is really an interstitial beside a vacancy."], "on HSE06": ["Our DFT code then relaxed the perfect cell and eleven of the defect's structures in HSE06, on the same lattice. The perfect cell's atoms hardly moved. The valence-band top and the gap of 5.77 eV are HSE06's by our DFT code for the crystal's own cell, whose atoms were relaxed likewise, but on a k-mesh and with its symmetry kept. That hardly changed the gap.", "The study in r²SCAN has these doubts. The closed shell at a charge of +2 came out unstable beside a stable open one, from whose structure it may not have been started. So a lower form or spin of it may have been missed, and its energy and levels aren't settled. By this method a hole also traps itself in the perfect crystal, by 0.16 eV, so no more than the rest of its depth binds it to the defect. Whether a charge more positive than 0 is stable isn't known, since that turns on an energy that this method can't give. But for a further hole, the hybrid started only from its structures, so a level beside a charge of +2 isn't settled here either.", "At each structure's end our DFT code searched for a lower electronic state, with the net spin free. The atoms were held in that search, so it can miss a state that is lower only once they have moved. For the states that count it found none more than 0.03 eV lower.", "At a charge of 0 the defect was also relaxed from this hybrid's state at a charge of −1, with a further hole put on another N nearby, which gave the state that counts, whose gain on relaxing is from there. It takes the larger supercell's change at −1, whatever is said of its own charge. At a charge of +1 the defect was also relaxed from this hybrid's state at a charge of 0, with a further hole put on another N nearby, which gave no clearly lower state with that hole trapped.", "With r²SCAN, VASP also relaxed the states that are stable or nearly so in a larger supercell, of 168 atoms whose images lie 13.2 Å apart, and corrected them likewise. That changed their energies by +0.41 eV at +4, +0.32 eV at +3, +0.26 eV at +2, +0.01 eV at −1 and 0.00 eV at −2. HSE06 wasn't run in that cell, and its energies at those charges are given the same changes. Any other charge takes the change of the nearest one that was repeated without a trapped carrier. Where its own hole is spread and not trapped, that state takes the change of the one without it.", "As the Fermi level rises through the gap, the defect's charge seems to go from +4 to +3, then 0, then −1, then −2. (+4/+3) lies 0.17 eV above the valence-band top and 5.59 eV below the conduction-band bottom. (+3/0) isn't settled: at a charge of +1, its electron might trap itself in so polar a crystal, and no distortion that would trap it was calculated. The charge of 0 may not be stable at all, since the state at a charge of +1 may lie lower. (0/−1) lies 1.09 eV above the valence-band top and 4.68 eV below the conduction-band bottom. (−1/−2) lies 2.24 eV above the valence-band top and 3.53 eV below the conduction-band bottom.", "Counting from the valence-band top, the study from r²SCAN's energies, in the same gap, has (+4/+3) at 0.19 eV; (+3/−1) unsettled at 0.49 eV; (−1/−2) at 2.63 eV. That study's energy at a charge of −1 isn't plain r²SCAN's, whose self-interaction tends to spread a carrier. The trapped hole's energy is taken from its orbital, as calculated in the same structure without that carrier. Not all of that study's levels are settled.", "At a charge of −2, it has 5 N at 2.34 to 2.79 Å, where Si had 4 N at 1.73 Å (of which 1 N is now 4.06 Å away), and lies 2.2 Å off the site. At a charge of −1, with one unpaired electron and 68% of the atoms' spin on one N, it has 5 N at 2.33 to 2.78 Å, where Si had 4 N at 1.73 Å (of which 1 N is now 4.06 Å away), and lies 2.2 Å off the site. At a charge of 0, with two unpaired electrons and 68% of the atoms' spin on two N, it has 6 N at 2.34 to 2.84 Å, where Si had 4 N at 1.73 Å (of which 1 N is now 4.11 Å away), and lies 2.3 Å off the site. At a charge of +3, with one unpaired electron and 62% of the atoms' spin on one N, it has 10 N at 2.39 to 2.91 Å and 1 Si at 2.87 Å, where Si had 4 N at 1.73 Å, and lies 2.5 Å off the site, and one N atom has moved 1.7 Å towards the defect's site, and two N have formed a bond of 1.46 Å. At a charge of +4, it has 10 N at 2.40 to 2.86 Å and 2 Si at 2.85 to 2.91 Å, where Si had 4 N at 1.73 Å, and lies 2.6 Å off the site, and one N atom has moved 1.8 Å towards the defect's site, and two N have formed a bond of 1.33 Å.", "The defect's own relaxation in HSE06 gained 0.08 eV at +4, 0.03 eV at +3, 0.07 eV at +2, 0.65 eV at 0, 0.01 eV at −1 and 0.01 eV at −2. With self-interaction taken out, the study in r²SCAN traps a hole 2.63 eV from the valence-band top, at a charge of −1. Methods can differ by half an eV or more on such a carrier, even on one structure.", "At a charge of −1 the defect can capture an electron from the conduction-band bottom, which frees 3.53 eV. The atoms then move, by 1.0 amu^½ Å in mass-weighted distance, and give 0.95 eV to phonons, so the emission peaks at 2.58 eV. Of that relaxation, 0.24 eV is the correction for the cell's size, mostly for the ions' polarisation beyond it. The motion and its forces are only those within the cell. By the forces that set off that motion, the phonons' mean energy is 99 meV, and so the Huang–Rhys factor is 9.7. That makes the band 0.72 eV wide at half its height in the cold, and 0.74 eV at 300 K. The two states' parabolas cross 1.7 eV up, which is the classical barrier to capture without light. Any error in HSE06's gap passes into these energies. Stiff modes rule the phonons' mean energy, so the Huang–Rhys factor is a lower bound. This hybrid's light, as it's calculated here, wasn't checked against measurement.", "At a charge of +4 at least one starting structure didn't settle, or moved atoms too far out for this cell, and is left out. That near the valence-band top, and at so high a charge, (+4/+3) may not lie in the gap at all, given the error of the correction for the cell's size.", "These further numbers aren't settled. A state at a charge of +1 isn't counted, since a carrier is held only weakly or loosely, and a distortion that wasn't calculated might trap it. If it is counted, then by HSE06's own states, at +4, +3, +2, +1, 0, −1 and −2, (+2/+1) lies 0.91 eV inside the valence band, (+3/0) lies 0.39 eV above the valence-band top and the uncounted state at a charge of +1 misses being stable by 0.10 eV.", "In the study in r²SCAN, the last hole at a charge of +4 is bound hardly more deeply, if at all, than one that traps itself in the perfect crystal, which gains 0.16 eV with its self-interaction avoided. So it may belong or pass to the host, and that charge may not be stable. HSE06 often makes so wide a gap too narrow, by a few tenths of an eV or, in the widest, by over 2 eV, so levels may lie further from one edge or both than is given, and one just inside the true gap may be missed.", "The search can miss holes that are trapped on separate anions, and the hybrid was given a further start for them only where its notes say so, on one choice of atoms. So a state with several holes may lie lower than any here, by some tenths of an eV or more, which would move or add levels on the valence band's side.", "A further hole began with its spin parallel to the others. ", "At a charge of −2, −1, 0, +3 and +4 it has moved so far that it is really an interstitial beside a vacancy."], "on DD-RSH-CAM": ["Our DFT code then relaxed the perfect cell and eleven of the defect's structures in DD-RSH-CAM, on the same lattice. The perfect cell's atoms moved by up to 0.01 Å, which gained 0.00 eV, and the defect's structures were given the same moves beforehand. The valence-band top and the gap of 6.87 eV are DD-RSH-CAM's by our DFT code for the crystal's own cell, whose atoms were relaxed likewise, but on a k-mesh and with its symmetry kept. That hardly changed the gap. DD-RSH-CAM's share of exact exchange falls from 100% at short range to 25% at long range, which is the inverse of the crystal's electronic permittivity, and is half way between at 0.3 Å.", "The study in r²SCAN has these doubts. The closed shell at a charge of +2 came out unstable beside a stable open one, from whose structure it may not have been started. So a lower form or spin of it may have been missed, and its energy and levels aren't settled. By this method a hole also traps itself in the perfect crystal, by 0.16 eV, so no more than the rest of its depth binds it to the defect. Whether a charge more positive than 0 is stable isn't known, since that turns on an energy that this method can't give. But for a further hole, the hybrid started only from its structures, so a level beside a charge of +2 isn't settled here either.", "At each structure's end our DFT code searched for a lower electronic state, with the net spin free. The atoms were held in that search, so it can miss a state that is lower only once they have moved. For the states that count it found none more than 0.03 eV lower.", "At a charge of 0 the defect was also relaxed from this hybrid's state at a charge of −1, with a further hole put on another N nearby, which gave the state that counts, whose gain on relaxing is from there. It takes the larger supercell's change at −1, whatever is said of its own charge. At a charge of +1 the defect was also relaxed from this hybrid's state at a charge of 0, with a further hole put on another N nearby, which gave no clearly lower state with that hole trapped.", "With r²SCAN, VASP also relaxed the states that are stable or nearly so in a larger supercell, of 168 atoms whose images lie 13.2 Å apart, and corrected them likewise. That changed their energies by +0.41 eV at +4, +0.32 eV at +3, +0.26 eV at +2, +0.01 eV at −1 and 0.00 eV at −2. DD-RSH-CAM wasn't run in that cell, and its energies at those charges are given the same changes. Any other charge takes the change of the nearest one that was repeated without a trapped carrier. Where its own hole is spread and not trapped, that state takes the change of the one without it.", "As the Fermi level rises through the gap, the defect's charge seems to go from +4 to +3, then 0, then −1, then −2. (+4/+3) lies 0.68 eV above the valence-band top and 6.19 eV below the conduction-band bottom. (+3/0) isn't settled: at a charge of +1, its electron might trap itself in so polar a crystal, and no distortion that would trap it was calculated. The charge of 0 may not be stable at all, since the state at a charge of +1 may lie lower. (0/−1) lies 1.86 eV above the valence-band top and 5.01 eV below the conduction-band bottom. (−1/−2) lies 3.04 eV above the valence-band top and 3.84 eV below the conduction-band bottom.", "Counting from the valence-band top, the study from r²SCAN's energies, in HSE06's gap of 5.8 eV, has (+4/+3) at 0.19 eV; (+3/−1) unsettled at 0.49 eV; (−1/−2) at 2.63 eV. That puts (+4/+3) 5.58 eV and (−1/−2) 3.14 eV below HSE06's conduction-band bottom. That study's energy at a charge of −1 isn't plain r²SCAN's, whose self-interaction tends to spread a carrier. The trapped hole's energy is taken from its orbital, as calculated in the same structure without that carrier. Not all of that study's levels are settled.", "At a charge of −2, it has 5 N at 2.33 to 2.80 Å, where Si had 4 N at 1.73 Å (of which 1 N is now 4.08 Å away), and lies 2.2 Å off the site. At a charge of −1, with one unpaired electron and 71% of the atoms' spin on one N, it has 5 N at 2.33 to 2.79 Å, where Si had 4 N at 1.73 Å (of which 1 N is now 4.06 Å away), and lies 2.2 Å off the site. At a charge of 0, with two unpaired electrons and 72% of the atoms' spin on two N, it has 6 N at 2.33 to 2.83 Å, where Si had 4 N at 1.73 Å (of which 1 N is now 4.13 Å away), and lies 2.3 Å off the site. At a charge of +3, with one unpaired electron and 65% of the atoms' spin on one N, it has 8 N at 2.38 to 2.83 Å and 1 Si at 2.87 Å, where Si had 4 N at 1.73 Å, and lies 2.5 Å off the site, and one N atom has moved 1.7 Å towards the defect's site, and two N have formed a bond of 1.46 Å. At a charge of +4, it has 10 N at 2.40 to 2.86 Å and 2 Si at 2.85 to 2.90 Å, where Si had 4 N at 1.73 Å, and lies 2.6 Å off the site, and one N atom has moved 1.8 Å towards the defect's site, and two N have formed a bond of 1.32 Å.", "The defect's own relaxation in DD-RSH-CAM gained 0.15 eV at +4, 0.05 eV at +3, 0.16 eV at +2, 0.54 eV at 0, 0.03 eV at −1 and 0.03 eV at −2. With self-interaction taken out, the study in r²SCAN traps a hole 2.63 eV from the valence-band top, at a charge of −1. Methods can differ by half an eV or more on such a carrier, even on one structure.", "At a charge of −1 the defect can capture an electron from the conduction-band bottom, which frees 3.84 eV. The atoms then move, by 1.0 amu^½ Å in mass-weighted distance, and give 0.98 eV to phonons, so the emission peaks at 2.85 eV. Of that relaxation, 0.24 eV is the correction for the cell's size, mostly for the ions' polarisation beyond it. The motion and its forces are only those within the cell. By the forces that set off that motion, the phonons' mean energy is 100 meV, and so the Huang–Rhys factor is 9.8. That makes the band 0.74 eV wide at half its height in the cold, and 0.76 eV at 300 K. The two states' parabolas cross 2.1 eV up, which is the classical barrier to capture without light. Any error in DD-RSH-CAM's gap passes into these energies. Stiff modes rule the phonons' mean energy, so the Huang–Rhys factor is a lower bound. This hybrid's light, as it's calculated here, wasn't checked against measurement.", "At a charge of +4 at least one starting structure didn't settle, or moved atoms too far out for this cell, and is left out.", "These further numbers aren't settled. A state at a charge of +1 isn't counted, since a carrier is held only weakly or loosely, and a distortion that wasn't calculated might trap it. If it is counted, then by DD-RSH-CAM's own states, at +4, +3, +2, +1, 0, −1 and −2, (+2/+1) lies 0.69 eV inside the valence band, (+3/+1) lies 0.94 eV above the valence-band top and (+1/0) lies 1.01 eV above the valence-band top.", "In the study in r²SCAN, the last hole at a charge of +4 is bound hardly more deeply, if at all, than one that traps itself in the perfect crystal, which gains 0.16 eV with its self-interaction avoided. So it may belong or pass to the host, and that charge may not be stable.", "The search can miss holes that are trapped on separate anions, and the hybrid was given a further start for them only where its notes say so, on one choice of atoms. So a state with several holes may lie lower than any here, by some tenths of an eV or more, which would move or add levels on the valence band's side.", "A further hole began with its spin parallel to the others. ", "At a charge of −2, −1, 0, +3 and +4 it has moved so far that it is really an interstitial beside a vacancy."]}, "run_times": ["HSE06 single point, with a search for lower states, in our DFT code (84 atoms): 217 s on 8 vCPUs (AMD EPYC).", "HSE06 relaxation, with a search for lower states, in our DFT code, 3 runs (84 atoms): 79 to 3,595 s each on 8 vCPUs (AMD EPYC, Intel Xeon).", "HSE06 band edges of the host in our DFT code (14 atoms): 9 s on 16 vCPUs (AMD EPYC).", "HSE06 relaxation of the host's own cell in our DFT code (14 atoms): 15 s on 8 vCPUs (AMD EPYC).", "HSE06 band edges of the host in our DFT code (14 atoms): 36 s on 8 vCPUs (Intel Xeon).", "HSE06 relaxation, with a search for lower states, in our DFT code, 9 runs (84 atoms): 12 to 58 s each on one H200.", "DD-RSH-CAM single point, with a search for lower states, in our DFT code (84 atoms): 264 s on 8 vCPUs (AMD EPYC).", "DD-RSH-CAM relaxation, with a search for lower states, in our DFT code, 3 runs (84 atoms): 142 to 5,767 s each on 8 vCPUs (AMD EPYC, Intel Xeon).", "DD-RSH-CAM band edges of the host in our DFT code (14 atoms): 12 s on 16 vCPUs (AMD EPYC).", "DD-RSH-CAM relaxation of the host's own cell in our DFT code (14 atoms): 55 s on 8 vCPUs (Intel Xeon).", "DD-RSH-CAM band edges of the host in our DFT code (14 atoms): 49 s on 8 vCPUs (Intel Xeon).", "DD-RSH-CAM relaxation, with a search for lower states, in our DFT code, 9 runs (84 atoms): 27 to 73 s each on one H200.", "HSE06 single point, with a search for lower states, in our DFT code (84 atoms): 9 s on one H200.", "DD-RSH-CAM single point, with a search for lower states, in our DFT code (84 atoms): 21 s on one H200.", "HSE06 single point of a reference in our DFT code, 2 runs (1 to 2 atoms): 13 to 29 s each on 8 vCPUs (AMD EPYC).", "r²SCAN single point, with a search for lower states, in our DFT code, 5 runs (84 atoms): 31 to 64 s each on 8 vCPUs (AMD EPYC).", "r²SCAN single point of a reference in our DFT code, 2 runs (1 to 2 atoms): 3 to 7 s each on 8 vCPUs (AMD EPYC).", "G₀W₀ of the host in our DFT code (14 atoms): 8 s on 16 vCPUs (AMD EPYC).", "G₀W₀ of a doped supercell in our DFT code (84 atoms): 55 s on 16 vCPUs (AMD EPYC)."]}